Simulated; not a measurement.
{"formula": "Cs2PtO2", "space_group": "I4/mmm", "property": "lattice thermal conductivity", "of": {"temperature_K": 300}, "method": {"name": "the phonons' Boltzmann equation with three-phonon, four-phonon and isotope scattering but none by spins, and wave-like tunnelling between branches, on forces from r²SCAN+rVV10", "program": "The DFT code, phono3py 4.13 and FourPhonon 1.3, with our own scripts for the force constants", "known_error": "In our tests near 300 K, some in PBEsol, crystals that were too anharmonic for this method or had imaginary modes came out at 0.3 to 4 times the measured value."}, "notes": ["The crystal is taken as perfectly ordered, and any mixing of its elements on one kind of site, as in a solid solution, would usually lower the conductivity, and greatly if their masses differ widely.", "Wavevectors q are in the reciprocal axes of the conventional cell.", "The values leave out spin–orbit coupling.", "The remaining notes are on the crystal's structure and ground state.", "Without a U, the gap in r²SCAN+rVV10 of a compound with moments on an open d shell can be several times too narrow.", "With spin–orbit coupling a gap in r²SCAN+rVV10 is usually too narrow, so it needn't be nearer the real one than the gap without.", "The magnetic orders were compared without spin–orbit coupling, which is strong on Pt, and can change which is lowest.", "r²SCAN+rVV10 can choose the wrong magnetic order, or give one to a crystal that really has none."], "caution": "Some of these results are doubtful; see the notes after them.", "structure": {"cell": {"a": 4.414, "c": 13.782}, "sites": [["Cs", "4e", 0, 0, 0.3524], ["Pt", "2a", 0, 0, 0], ["O", "4e", 0, 0, 0.1336]], "relaxed_in": "r²SCAN+rVV10", "starting_structure": "a calculated one, made by putting other elements into a structure from the Materials Project or the Crystallography Open Database and relaxing it with the learned potential PET-OMat"}, "values": {"conductivity_W_per_m_K": null}, "ground_state": {"method": "r²SCAN+rVV10", "program": "dft", "energy_above_hull_meV_per_atom": 0, "magnetic_order": "antiferromagnetic"}, "notes_on_the_results": {"notes": ["The conductivity isn't settled, since at 300 K the calculated widths of its phonons are on average 8.9% of their frequencies, and we trust this perturbation theory only up to 8%. Without four-phonon scattering, whose calculated rates are unsure once they are so high, the mean width would be 4.2%. The fitted force constants give no imaginary phonon.", "The solution itself came to 1.75 W/(m K), as a mean over directions. That and the figures below may be far off, and count as no values. In our tests, crystals that were too anharmonic mostly came out at 0.4 to 0.9 times their measured conductivities, but CuI at 4 times. The force constants were fitted to the forces in 62 randomly displaced supercells, with Born charges found by perturbation theory with PBEsol+U, on the crystal as relaxed in that, with a U of 2.5 eV on Pt.", "By direction, the solution came to 1.63 W/(m K) in the plane of a and b, and 1.99 along c.", "The forces are those of the antiferromagnetic state that was calculated, at 0 K. Its spins then have less symmetry than the crystal, so the fit averages the force constants over their domains, and misses the harmonic forces by 0.8%. Heat that the spins carry is left out, and so is their scattering of phonons. That scattering would lower the lattice's part, above all where the spins are disordered. In our test at 300 K, MnF₂, MnO and MnTe, and NiO and Fe₂O₃ with a U, came out at 0.7 to 1.4 times their measured conductivities, but Cr₂O₃ at 3.4 times.", "The heat capacity is 1.38 MJ/(m³ K). In displacements as large as classical thermal motion's, the cubic forces are 24% of the harmonic ones. The strongest bonds set that figure, which says little of a loosely held atom. Over all the modes, most of which carry little heat, the phonons' widths are on average 8.9% of their frequencies, and would be 4.2% without four-phonon scattering. Four-phonon collisions make 20% of the scattering of those that carry the heat.", "Half of the heat is carried by phonons below 35 cm⁻¹, and nine tenths below 64, in a spectrum that reaches 780 and whose widest gap runs from 249 to 717. Half is carried by free paths of over 12 nm, in modes that hold 4.3% of the heat capacity. Half is carried by phonons that are faster than 1.3 km/s, and half by those that live longer than 8.1 ps. These medians follow whichever modes still carry the heat, so more scattering can raise them.", "By frequency, in steps of 10 cm⁻¹ from zero, the shares of the heat are 9, 15, 15, 22, 16, 10, 7 and 2%, with 3% above 80. By branch, counted from the lowest at each wavevector, the first 6 carry 33, 26, 23, 4, 5 and 5%, and the other 9 together 5%.", "These are the 8 modes with the largest shares of the heat on this mesh of 2,890 wavevectors, each with its number of equivalent wavevectors, its frequency, speed and lifetime, and their joint share: branch 3 at q = (1/17, 0, 0), ×4, 11 cm⁻¹, 2.4 km/s, 120 ps, 3.2%; branch 3 at q = (1/17, 0, 1/5), ×8, 18 cm⁻¹, 2.9 km/s, 23 ps, 1.7%; branch 1 at q = (1/17, 0, 0), ×4, 5 cm⁻¹, 1.1 km/s, 240 ps, 1.4%; branch 1 at q = (1/17, 1/17, 1/5), ×8, 8 cm⁻¹, 1.0 km/s, 160 ps, 1.4%; branch 1 at q = (1/17, 1/17, 0), ×4, 6 cm⁻¹, 0.94 km/s, 330 ps, 1.2%; branch 1 at q = (1/17, 0, 1/5), ×8, 10 cm⁻¹, 1.5 km/s, 54 ps, 1.1%; branch 2 at q = (0, 0, 1/5), ×2, 5 cm⁻¹, 1.1 km/s, 290 ps, 1.0%; branch 1 at q = (0, 0, 1/5), ×2, 5 cm⁻¹, 1.1 km/s, 290 ps, 1.0%. The modes nearest Γ also stand for the longer waves that the mesh misses, so their shares, and those of the lowest frequencies, depend on the mesh. The four-phonon rates are sampled at random, so the lifetime and share of a mode that is scattered mostly that way can be far off.", "It would be 36% higher without four-phonon scattering, the same with one isotope of each element, and 1% lower by relaxation times, which treat every collision as resisting the flow. Tunnelling between modes gives 9% of it, or 0.16 W/(m K), which is left out of the shares of the heat above. Our own correction for the longest sound waves, which phono3py's mesh samples poorly, gives 5% of the conductivity. In grains of 100 nm, whose walls scatter every phonon, it is 1.44 W/(m K), or 82% as much. That includes 0.17 W/(m K) of tunnelling, which was calculated again with the walls' scattering added to the modes' widths. Of the heat in those grains, tunnelling aside, half is carried below 38 cm⁻¹ and nine tenths below 66, and the lowest three branches carry 78%. With tunnelling, the conductivity within such a grain is 1.32 W/(m K) along a, 1.32 along b and 1.67 along c. Tunnelling isn't calculated again for the mean values without four-phonon scattering and with one isotope of each element, but is held at 0.16 W/(m K).", "By the fitted force constants, the lowest optical mode at Γ is 48 cm⁻¹, moving the atoms mostly perpendicular to c, with 88% of its kinetic energy on Cs and 12% on O; and the lowest mode of the waves that double the cell, at the zone-boundary point q = (0, 0, 1), is 22 cm⁻¹, moving the atoms mostly perpendicular to c, with 47% of its kinetic energy on Pt and 46% on Cs. Under 40 cm⁻¹ the fit can be off by tens of cm⁻¹, and can hide a weak instability. A mode can be low because its atoms are heavy, so these shares needn't show which atom is held most loosely.", "At 300 K its phonons are strongly damped. Heat then also shifts their frequencies, which is left out, and can change the value by a third or more.", "A separate calculation of its harmonic spectrum, by frozen waves, found no imaginary mode at its own wavevectors."]}, "run_times": {"this_property": ["Drawing of randomly displaced supercells: 1 s on 4 vCPUs (Intel Xeon).", "r²SCAN+rVV10 single point, 66 runs (spin-polarised): from 7 s (30 atoms, 2×2×2 k-mesh) to 1.8 min (50 atoms, 18 k-points) on 16 vCPUs, summing to 33 min.", "PBEsol+U single point, 5 runs (10 atoms, spin-polarised): from 9 s (36 k-points) to 36 s (144 k-points) on 4 vCPUs (Intel Xeon), summing to 78 s.", "PBEsol+U search for the lowest filling of the orbitals, 2 runs (10 atoms, 12 k-points, spin-polarised, light settings): 6 to 7 s each on 4 vCPUs (Intel Xeon).", "PBEsol+U relaxation (10 atoms, 36 k-points, spin-polarised, 5 steps): 21 s on 4 vCPUs (Intel Xeon).", "PBEsol+U single point with band energies, 2 runs (10 atoms, 144 k-points, spin-polarised): 17 s (bands at 87 k-points) and 22 s (bands at 99 k-points) on 16 vCPUs (Intel Xeon).", "PBEsol+U DFPT permittivity and Born charges with their ground state (10 atoms, 108 k-points, further k-points of its own for the field's response, spin-polarised): 63 s on 16 vCPUs (Intel Xeon).", "phono3py and FourPhonon, phonon Boltzmann transport with three-phonon scattering and randomly sampled four-phonon processes, after a fit of force constants to given forces (5 atoms, 2,890 three-phonon q-points): 2.2 min on 16 vCPUs (Intel Xeon).", "Together these used 9.9 vCPU-hours."]}}